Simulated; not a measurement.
{"formula": "C18H19N", "space_group": "C2", "property": "refractive index and optical absorption", "method": {"name": "r²SCAN+rVV10 by independent particles, moved to HSE06's gap, without excitons, local fields, phonons or spin–orbit coupling", "program": "dft", "known_error": "In our tests on three crystals of molecules or rare-gas atoms the refractive index was 6 to 9% too high, partly because their relaxed cells are denser than the measured ones."}, "notes": ["Local fields, which are strong in a molecule or a molecular ion, would lower the index most along its bonds, and can halve the birefringence.", "The onsets rest on HSE06's gap, which is too narrow in such crystals, and leave out excitons, which lower a real edge and so take back much of that error, or reverse it. In our two tests, that gap lay 0.3 and 0.4 eV above the measured edge of absorption.", "Coordinates of k are in the reciprocal axes of the conventional cell.", "The remaining notes are on the crystal's structure and ground state.", "In a crystal of molecules, the gap in r²SCAN+rVV10 was typically 35 to 45% narrower than by G₀W₀ in our tests."], "structure": {"cell": {"a": 17.41, "b": 6.177, "c": 12.384, "beta": 93.88}, "sites": [["C", "4c", 0.0031, -0.0082, 0.3189], ["C", "4c", 0.0652, 0.922, 0.1482], ["C", "4c", 0.0724, 0.0436, 0.2555], ["C", "4c", 0.0835, 0.4194, 0.3406], ["C", "4c", 0.0948, 0.2857, 0.239], ["C", "4c", 0.1202, 0.3095, 0.4398], ["C", "4c", 0.1216, 0.3979, 0.5427], ["C", "4c", 0.1309, 0.6393, 0.8756], ["C", "4c", 0.1327, 0.5726, 0.7685], ["C", "4c", 0.1543, 0.5, 0.9597], ["C", "4c", 0.1542, 0.1063, 0.4265], ["C", "4c", 0.155, 0.0205, 0.3139], ["C", "4c", 0.1561, 0.283, 0.6308], ["C", "4c", 0.1571, 0.3639, 0.7434], ["C", "4c", 0.18, 0.2118, 0.2423], ["C", "4c", 0.1804, 0.2938, 0.9354], ["C", "4c", 0.1817, 0.2263, 0.8288], ["C", "4c", 0.1864, 0.0032, 0.5184], ["H", "4c", 0.003, 0.8199, 0.3396], ["H", "4c", 0.0013, 0.083, 0.3941], ["H", "4c", 0.0157, 0.9833, 0.0982], ["H", "4c", 0.022, 0.4448, 0.3508], ["H", "4c", 0.05, 0.0262, 0.7302], ["H", "4c", 0.0555, 0.7494, 0.1615], ["H", "4c", 0.0695, 0.3653, 0.1661], ["H", "4c", 0.0955, 0.5551, 0.5541], ["H", "4c", 0.109, 0.5803, 0.3328], ["H", "4c", 0.1116, 0.8018, 0.8931], ["H", "4c", 0.116, 0.9387, 0.1019], ["H", "4c", 0.1166, 0.6873, 0.7049], ["H", "4c", 0.1532, 0.5523, 0.0431], ["H", "4c", 0.1849, 0.8655, 0.3097], ["H", "4c", 0.1979, 0.1566, 0.1646], ["H", "4c", 0.2002, 0.1844, 0.9997], ["H", "4c", 0.2015, 0.0655, 0.8098], ["H", "4c", 0.213, 0.8446, 0.5115], ["H", "4c", 0.2231, 0.3222, 0.2792], ["N", "4c", 0.1878, 0.0875, 0.6175]], "relaxed_in": "r²SCAN+rVV10", "starting_structure": "a measured one from the Crystallography Open Database"}, "values": {"refractive_index_at_long_wavelengths": 1.78, "electronic_permittivity": 3.16, "refractive_index_at_589_nm": 1.83, "refractive_index_at_589_nm_by_polarisation": {"at 3° from a": 1.62, "along b": 1.83, "nearly perpendicular to the ab plane": 2.02}, "birefringence_at_long_wavelengths": 0.327, "birefringence_at_589_nm": 0.398, "abbe_number": 18, "onset_of_direct_absorption_at_1_per_μm_eV": 4.18, "onset_above_band_gap_eV": 0.05, "onset_of_direct_absorption_at_10_per_μm_eV": 4.18, "direct_absorption_at_589_nm_per_μm": 0, "efficiency_of_an_ideal_solar_cell_0.5_μm_thick_by_direct_absorption_percent": 0.0}, "ground_state": {"method": "r²SCAN+rVV10", "program": "dft", "energy_above_hull_meV_per_atom": 145, "magnetic_order": "none"}, "notes_on_the_results": {"notes": ["Every transition is moved up by 0.69 eV, which makes the least direct gap 4.18 eV, as in HSE06. The band gap in HSE06 is 4.13 eV, and without phonons nothing is absorbed between the two.", "The transition across r²SCAN+rVV10's least direct gap, at a point near k = (0.37, 0.31, 0.46), is weak: its Kane energy 2|p|²/m is 0.37 eV, as a mean over polarisations. The first transition at that point whose mean Kane energy is 1 eV or more lies 0.12 eV higher. But absorption is strong just above that gap, so the transition across the least direct gap doesn't describe the edge.", "Some polarisation reaches 1 per μm at 4.18 eV, and at 4.49 eV all of them do, a spread of 0.31 eV. The first polarisation lies along c and the last perpendicular to the bc plane, 90° apart.", "Up to 11 eV, the mean ε₂, smoothed by 0.1 eV, has peaks of 6.0 at 4.3 eV, 3.0 at 5.4 eV, 2.0 at 6.2 eV and 1.6 at 7.0 eV.", "The remaining notes are on the crystal's structure and ground state.", "Its volume ends 6% smaller than in the measured structure from which it began. The calculation leaves out thermal and zero-point expansion."]}, "run_times": {"this_property": ["HSE06 single point with band energies (76 atoms, 9 k-points, bands at 7 k-points): 40 s on 16 vCPUs (AMD EPYC).", "r²SCAN+rVV10 single point with independent-particle optics (76 atoms, 30 k-points, 266 bands, k·p interpolation between the k-points): 66 s on 16 vCPUs (Intel Xeon).", "r²SCAN+rVV10 single point with independent-particle optics (76 atoms, 30 k-points, 1 k-point for the optics, 103 empty bands): 57 s on 16 vCPUs (Intel Xeon).", "Together these used 43 vCPU-minutes."]}}